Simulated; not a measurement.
{"formula": "GeO2", "space_group": "P3_121", "property": "a dopant's or impurity's charge states, levels and formation energy", "of": {"defect": "interstitial Si"}, "series": ["Guests between the atoms in GeO2 (P3_121)", "Si between the atoms in different crystals"], "results": {"r²SCAN": {"method": {"name": "r²SCAN supercell at one k-point, searched from several starting structures in PBEsol, with more supplied afterwards, corrected for its size, and set against HSE06's band edges, with the energies of the states that are stable or nearly so from a larger supercell of 162 atoms", "program": "VASP 6.6.1 for the supercells and the alignment of the band edges, and our DFT code for the host's permittivities, gap in HSE06 and competing phases, with our own scripts for the search, the relaxations and the size correction", "known_error": "As it's run here, against 10 measured levels of interstitials (all in Si or Ge), this method was 0.08 eV off on average, or 7% of the gap (18% at worst), where guessing mid-gap is 27% off. Any that it didn't find in the gap (2) count as at its edge. That passed our mark. The tests of the method as it's run here weren't blind: the calculation, and our rules for which values count, were refined after results on those cases had been seen, though nothing was fitted to them. Formation energies were checked only for 8 interstitial 3d metals in Si, and were 0.43 eV (16%) from measured ones on average, and mostly too low.", "formation_energies": "They are VASP's, all raised by 0.08 eV, which is our DFT code's difference from it on single points at a charge of +2, each with its own elements. That is because VASP's PAW files here are lighter. At a charge of +4 the shifted energy still lies about 0.15 eV below our DFT code's."}, "values": {"host_band_gap_in_HSE06_eV": 5.49, "stable_charges": [4, 2, 0], "further_charges_may_be_stable": true, "transition_levels": [{"charges": "+4/+2", "above_valence_band_eV": 1.99, "below_conduction_band_eV": 3.49}, {"charges": "+2/0", "above_valence_band_eV": 3.55, "below_conduction_band_eV": 1.94}], "formation_energy_with_fermi_level_at_valence_band_top_eV": {"+4": -8.17, "+3": -5.57, "+2": -4.19, "+1": -0.58, "0": 2.9}, "growth_for_these_energies": {"favours_the_defect": "most", "chemical_potentials_from_elements_at_0_K_eV": {"Si": -3.78}, "in_equilibrium_with": ["elemental Ge", "solid SiO₂ from the Materials Project"]}, "capture_of_a_carrier": {"charge_before": 0, "captures": "hole", "zero_phonon_line_eV": 3.48, "relaxation_energy_eV": 1.08, "mean_phonon_energy_meV": 53, "huang_rhys_factor": null, "emission_peak_if_radiative_eV": 2.4, "emission_width_at_300_K_eV": 0.64}}, "bader_charges": {"method": "Bader's partition of r²SCAN's density in our DFT code, on VASP's structures and spins, in units of e. They are usually much smaller than formal charges.", "by_the_cell's_charge": {"+4": {"guest": 3.35, "nearest_neighbours": [{"element": "O", "count": 4, "mean_charge": -1.45, "in_the_perfect_crystal": -1.27}]}, "+2": {"guest": 3.33, "nearest_neighbours": [{"element": "O", "count": 4, "mean_charge": -1.47, "in_the_perfect_crystal": -1.27}]}, "0": {"guest": 3.33, "nearest_neighbours": [{"element": "O", "count": 4, "mean_charge": -1.48, "in_the_perfect_crystal": -1.27}]}}}, "second_code": {"method": "Our DFT code repeated the stable states in r²SCAN as single points on VASP's structures and spins, with its own PAW files and its own energies of the elements. It then searched each for a lower electronic state, with the spin free and the atoms held. The structures, the band edges, any change in a larger supercell and any hydrogen-like estimate are taken from the first calculation, so those aren't checked.", "levels_above_valence_band": {"(+4/+2)": {"VASP_eV": 1.99, "dft_eV": 1.91, "difference_as_percent_of_the_gap": -1.4}, "(+2/0)": {"VASP_eV": 3.55, "dft_eV": 3.57, "difference_as_percent_of_the_gap": 0.4}}, "formation_energy_from_the_elements_in_mid_gap": {"VASP_eV": -2.56, "dft_eV": -2.48, "difference_as_percent": 3.1}, "search_by_charge": {"+4": "It found no state more than 0.05 eV lower.", "+2": "It found no state more than 0.05 eV lower.", "0": "It found no state more than 0.05 eV lower."}}, "g0w0": {"method": "Our DFT code ran G₀W₀ from r²SCAN, without spin–orbit coupling, on the host's own cell, with a k-mesh of 3×3×3, and on the defect's closed shells, with the supercell's 72 sites and one k-point. A closed shell's quasiparticle gives the level with the atoms held, and our own code corrects that for the cell's size, taking its charge as a point. VASP's energy of the relaxation that follows is added where an electron leaves, and subtracted where one arrives. A level that takes several electrons at once is the mean of its steps. These levels weren't converged in the cell's size or checked against measurements, and a d or f level can depend strongly on the functional from which G₀W₀ starts.", "host's_gap_eV": 6.73, "levels": {"(+4/+2)": {"r²SCAN's_level_as_percent_of_HSE06's_gap": 36, "G₀W₀'s_level_above_its_valence_band_eV": 2.42, "as_percent_of_its_gap": 36, "steps": [{"from_charge": 4, "to_charge": 3, "G₀W₀'s_level_with_the_atoms_held_eV": 4.3, "r²SCAN's_relaxation_energy_eV": 0.35, "change_in_a_larger_supercell_eV": -0.71}, {"from_charge": 2, "to_charge": 3, "G₀W₀'s_level_with_the_atoms_held_eV": 0.81, "r²SCAN's_relaxation_energy_eV": 0.49, "change_in_a_larger_supercell_eV": 0.3}]}}}}, "HSE06": {"method": {"name": "HSE06 supercell at one k-point, with the atoms relaxed from where r²SCAN left them after a search in PBEsol, and from the structures that were supplied afterwards, and corrected for its size, with r²SCAN's changes of energy in a larger supercell of 162 atoms", "program": "Our DFT code, after the semilocal runs in VASP 6.6.1, with our own scripts for the search, the relaxations and the size correction", "known_error": "As it's run here, against 9 measured levels of interstitials (all in Si or Ge), this method was 0.13 eV off on average, or 12% of the gap (28% at worst), where guessing mid-gap is 26% off. Any that it didn't find in the gap (2) count as at its edge. That missed our pass mark, since it lacked over a fifth of the levels. It gave no value for 1 more. The tests of the method as it's run here weren't blind: the calculation, and our rules for which values count, were refined after results on those cases had been seen, though nothing was fitted to them."}, "values": {"host_band_gap_eV": 5.59, "stable_charges": [4, 2, 0], "further_charges_may_be_stable": true, "transition_levels": [{"charges": "+4/+2", "above_valence_band_eV": 2.01, "below_conduction_band_eV": 3.57}, {"charges": "+2/0", "above_valence_band_eV": 3.64, "below_conduction_band_eV": 1.94}]}}, "DD-RSH-CAM": {"method": {"name": "DD-RSH-CAM supercell at one k-point, with the atoms relaxed from where r²SCAN left them after a search in PBEsol, and from the structures that were supplied afterwards, and corrected for its size, with r²SCAN's changes of energy in a larger supercell of 162 atoms", "program": "Our DFT code, after the semilocal runs in VASP 6.6.1, with our own scripts for the search, the relaxations and the size correction", "known_error": "As it's run here, against 9 measured levels of interstitials (all in Si or Ge), this method was 0.23 eV off on average, or 20% of the gap (54% at worst), and mostly too high, where guessing mid-gap is 26% off. Any that it didn't find in the gap (2) count as at its edge. That missed our pass mark, since it lacked over a fifth of the levels. It gave no value for 1 more. The tests of the method as it's run here weren't blind: the calculation, and our rules for which values count, were refined after results on those cases had been seen, though nothing was fitted to them."}, "values": {"host_band_gap_eV": 8.38, "stable_charges": [4, 2, 0], "further_charges_may_be_stable": true, "transition_levels": [{"charges": "+4/+2", "above_valence_band_eV": 3.74, "below_conduction_band_eV": 4.63}, {"charges": "+2/0", "above_valence_band_eV": 5.43, "below_conduction_band_eV": 2.95}]}}}, "formation_energy_from_the_elements_in_mid_gap": {"about": "The guest comes from its element at 0 K, and any atom that it replaces returns to its own, so no compound limits their chemical potentials. The Fermi level is in the middle of HSE06's gap, and each method has its own lowest charge there. The elements have r²SCAN's structures and magnetic orders in each method, but for weak moments and moves worth under 0.05 eV, and any change that r²SCAN found in a larger supercell is added in each. Unless it's noted otherwise, the r²SCAN and rev-vdW-DF2 values are VASP's, shifted by our DFT code's difference from it on single points in r²SCAN. The HSE06 value comes from the same code and supercells as its levels, with no dispersion forces. The rev-vdW-DF2 value comes from single points in VASP on r²SCAN's structures and spins, at each charge within 0.5 eV of the lowest in r²SCAN. HSE06's and rev-vdW-DF2's formation energies haven't been checked against measurements.", "r²SCAN": {"program": "VASP, shifted towards our DFT code", "charge": 2, "energy_eV": -2.48}, "HSE06": {"program": "our DFT code", "charge": 2, "energy_eV": -2.2, "by_charge_with_fermi_level_at_valence_band_top_eV": {"+4": -11.81, "+2": -7.78, "0": -0.49}}, "rev-vdW-DF2": {"program": "VASP, shifted towards our DFT code", "charge": 2, "energy_eV": -2.94}, "agreement": {"on_the_sign": "they agree", "spread_eV": 0.74, "spread_as_percent_of_the_mean_size": 29}}, "explaining_quantities": {"about": "These are for the first supercell, and the charges that came out stable, except those whose energy is only an estimate. Each functional relaxes from the last one's structure, and stops once it's predicted to gain under 8 meV more (16 in r²SCAN, after its first step), so distances may be a few hundredths of an Å off its own minimum, or still the last one's. One k-point can split bonds that should be equal, by as much as 6% for a soft centre in a narrow gap, and so a splitting of that size doesn't show a real distortion. A guest's move off its site may be false too. Orbitals are Kohn–Sham ones at the supercell's one k-point, which misses the band edges, and count from that functional's own valence-band top with no correction for the cell's charge, so they aren't transition levels. The nearest atoms needn't all be bonded.", "host_band_edges_on_r²SCAN's_structure_with_the_mean_potentials_aligned": {"r²SCAN": {"valence_band_top_eV": 0.0, "conduction_band_bottom_eV": 4.24}, "HSE06": {"valence_band_top_eV": -0.88, "conduction_band_bottom_eV": 4.61}}, "host_static_permittivity_in_r²SCAN_principal_values": [5.9, 5.9, 6.0], "r²SCAN": {"moments_and_shares": "within VASP's atomic spheres", "by_charge": {"+4": {"nearest_atoms_Å": {"O": [1.62, 1.63, 1.64, 1.65]}, "largest_move_of_a_host_atom_Å": 3.2, "the_cell's_moment_μB": 0, "highest_filled_orbital": {"eV": 0.4, "percent_on_the_guest": 0}, "lowest_empty_orbital": {"eV": 4.02, "percent_on_the_guest": 0}}, "+2": {"nearest_atoms_Å": {"O": [1.6, 1.61, 1.63, 1.68]}, "largest_move_of_a_host_atom_Å": 2.54, "the_cell's_moment_μB": 0, "highest_filled_orbital": {"eV": 1.54, "percent_on_the_guest": 0}, "lowest_empty_orbital": {"eV": 4.42, "percent_on_the_guest": 0}}, "0": {"nearest_atoms_Å": {"O": [1.61, 1.63, 1.63, 1.65]}, "largest_move_of_a_host_atom_Å": 2.76, "the_cell's_moment_μB": 0, "highest_filled_orbital": {"eV": 2.49, "percent_on_the_guest": 0}, "lowest_empty_orbital": {"eV": 4.78, "percent_on_the_guest": 0}}}}, "HSE06": {"moments_and_shares": "Hirshfeld's and Voronoi's, in our DFT code", "by_charge": {"+4": {"nearest_atoms_Å": {"O": [1.62, 1.62, 1.63, 1.64]}, "largest_move_of_a_host_atom_Å": 3.15, "the_cell's_moment_μB": 0, "highest_filled_orbital": {"eV": 0.41, "percent_on_the_guest": 1}, "lowest_empty_orbital": {"eV": 5.53, "percent_on_the_guest": 0}}, "+2": {"nearest_atoms_Å": {"O": [1.6, 1.6, 1.63, 1.68]}, "largest_move_of_a_host_atom_Å": 2.54, "the_cell's_moment_μB": 0, "highest_filled_orbital": {"eV": 1.84, "percent_on_the_guest": 1}, "lowest_empty_orbital": {"eV": 5.94, "percent_on_the_guest": 0}}, "0": {"nearest_atoms_Å": {"O": [1.6, 1.62, 1.62, 1.65]}, "largest_move_of_a_host_atom_Å": 2.76, "the_cell's_moment_μB": 0, "highest_filled_orbital": {"eV": 2.92, "percent_on_the_guest": 0}, "lowest_empty_orbital": {"eV": 6.34, "percent_on_the_guest": 0}}}}, "DD-RSH-CAM": {"moments_and_shares": "Hirshfeld's and Voronoi's, in our DFT code", "by_charge": {"+4": {"nearest_atoms_Å": {"O": [1.59, 1.6, 1.61, 1.63]}, "largest_move_of_a_host_atom_Å": 3.09, "the_cell's_moment_μB": 0, "highest_filled_orbital": {"eV": 0.43, "percent_on_the_guest": 0}, "lowest_empty_orbital": {"eV": 8.32, "percent_on_the_guest": 0}}, "+2": {"nearest_atoms_Å": {"O": [1.58, 1.58, 1.62, 1.66]}, "largest_move_of_a_host_atom_Å": 2.53, "the_cell's_moment_μB": 0, "highest_filled_orbital": {"eV": 2.43, "percent_on_the_guest": 1}, "lowest_empty_orbital": {"eV": 8.75, "percent_on_the_guest": 0}}, "0": {"nearest_atoms_Å": {"O": [1.59, 1.6, 1.6, 1.62]}, "largest_move_of_a_host_atom_Å": 2.77, "the_cell's_moment_μB": 0, "highest_filled_orbital": {"eV": 3.77, "percent_on_the_guest": 0}, "lowest_empty_orbital": {"eV": 9.18, "percent_on_the_guest": 0}}}}}, "structure": {"host": {"relaxed_in": "r²SCAN", "relaxed_by": "our DFT code", "cell": {"a": 4.988, "c": 5.674}, "sites": [["Ge", "3a", 0.4511, 0, "1/3"], ["O", "6c", 0.093, 0.6968, 0.4232]], "starting_structure": "a measured one from the Crystallography Open Database"}, "defect_in_r²SCAN": {"supercell_vectors_Å": [[-4.988, -8.639, 0.0], [-9.975, 0.0, 0.0], [0.0, 0.0, -11.349]], "the_16_nearest_atoms_from_the_guest_by_charge_Å": {"+4": [["O", -0.76, -0.45, -1.37], ["O", 1.56, 0.0, -0.47], ["O", -0.49, 1.44, 0.61], ["O", -0.23, -1.06, 1.24], ["Ge", 2.94, -0.69, 0.46], ["Ge", -2.39, -0.13, -1.89], ["Ge", 0.68, -2.35, 1.95], ["Ge", -1.59, 2.02, 1.82], ["O", -3.06, 0.65, -0.45], ["O", 2.66, 0.31, 1.94], ["O", 2.17, -2.44, 0.76], ["O", -0.68, 2.64, -2.34], ["O", -2.93, 0.75, 2.27], ["O", 2.05, -1.72, -2.74], ["O", -0.72, -3.82, -0.4], ["Ge", 3.11, -0.35, -2.52]], "+2": [["O", -0.04, -1.08, 1.18], ["O", -0.71, 1.37, 0.46], ["O", 1.39, 0.36, -0.78], ["O", -0.8, -0.6, -1.36], ["Ge", 0.84, 0.41, -2.54], ["Ge", -1.7, 1.83, 1.84], ["Ge", 0.94, -2.43, 1.73], ["Ge", -2.47, -0.48, -1.94], ["O", 2.31, 0.53, 2.28], ["O", -3.32, 0.17, -0.56], ["O", 2.0, -2.78, 0.37], ["O", -0.59, 2.34, -2.54], ["O", -2.8, 0.54, 2.34], ["O", -0.62, 2.15, 3.2], ["O", 2.05, -1.9, -2.88], ["O", -0.76, -0.74, 4.0]], "0": [["O", 1.37, 0.34, -0.77], ["O", -0.64, 1.42, 0.48], ["O", 0.04, -0.99, 1.29], ["O", -0.92, -0.73, -1.17], ["Ge", 1.09, 0.23, -2.59], ["Ge", -1.57, 1.9, 1.88], ["Ge", 1.0, -2.35, 1.85], ["Ge", -2.51, -0.53, -1.85], ["O", -0.74, 2.3, -2.3], ["O", 1.5, -1.73, -2.54], ["O", 1.99, -2.77, 0.46], ["O", 2.42, 0.6, 2.43], ["O", -3.45, 0.24, -0.59], ["O", -2.63, 0.58, 2.33], ["O", -0.51, 2.24, 3.26], ["O", 3.8, -0.86, -0.91]]}}}, "notes": {"on all the methods": ["Charges from +4 to 0 were calculated, in a supercell of 72 atoms whose images lie 10.0 Å apart. There, at one mean-value k-point, away from Γ, VASP relaxed 98 defect structures with PBEsol, and then, with r²SCAN, the best at each charge that the defect held. A relaxation stops, often at its first step in the second functional, once it is predicted to gain under 4 meV more in the first or 8 meV in the second (16 after its first step), and that gain is counted. One that runs out of steps may have up to 50 meV left. The size correction (after Kumagai and Oba) uses a static permittivity of 5.9 to 6.0 by axis. Of the structures in PBEsol, 48 began from random places, at charges of +4, +3, +2 and 0, and two of these came to no usable end. Where PBEsol left other forms near the best there, the lowest few were relaxed in r²SCAN too. Last, eight in PBEsol began from the best structure of a nearby charge, which led to a lower state at a charge of +3 and +2. That stage, with its finds carried to nearby charges, lowered the first supercell's own state by 0.84 eV at +4, 0.11 eV at +3, 0.44 eV at +2 and 0.05 eV at 0. Since the first supercell's size can decide between close structures, one more of them, at a charge of +4, was relaxed in r²SCAN in a larger one too. No clearly lower state came of that. After all that, five more structures were supplied, since earlier runs suggested a lower state or a further stable charge. At 0 there was one that this study's own search had found and set aside, since atoms that it pushes outwards end in the far half of the first supercell. At +2 and 0 there were two that we had reached by relaxations, at this charge or others, from a structure that a separate search of ours by DFT had found for the same defect in another supercell. At +1 there was one that we had reached by relaxations, at this charge or others, from a starting structure with the guest in a host atom's place and that atom beside it. At +4 there was one that we had reached by relaxations, at this charge or others, from a structure that our searches by DFT had found for another guest in this crystal. Each was relaxed in r²SCAN in the first supercell and, if it was sound there, in the larger one, which decides. That lowered r²SCAN's own state by 1.63 eV at +4, 0.19 eV at +2, 2.41 eV at +1 and 2.18 eV at 0. Each form that we had reached so was also tried in PBEsol at any nearby charge where it seemed promising, and only the best were supplied. A form that had been set aside was also relaxed in PBEsol at any nearby charges that the defect held, and was supplied there only if it then seemed likely to win.", "At a charge of +2 and 0 at least one starting structure didn't settle, or moved atoms too far out for this cell, and is left out. At a charge of +4 even the tetrahedra far from the defect turn, though they keep their bonds, so the energy there depends more than usual on the cell's size. No run was made at a negative charge, since the search stops where PBEsol shows no level of the defect's own for more electrons, so such a state isn't ruled out.", "But for what was supplied, only its likeliest places and some random ones were calculated, so a lower one may have been missed.", "A guest that takes a host atom's site, and leaves that atom between the others, can count as this defect too, but the search often misses such forms. The values aren't compared with those of the two as separate defects, which may cost less.", "At a charge of +2 it has in effect taken one Ge's site in the first supercell, so the atom without a site is the host's.", "At a charge of +4 and 0 it has pushed one Ge so far that it may have taken that atom's site, and left that atom as the interstitial. The two may then cost less apart.", "Only the nearest neighbours are listed, so longer bonds may be left out.", "Every value leaves out spin–orbit coupling, which in r²SCAN hardly changes the host's gap.", "The host was relaxed with its symmetry kept. On a coarser k-mesh that both codes took, VASP's gap with the supercell's PAW files differs from our DFT code's in HSE06 by −0.032 eV (−0.6%), and in DD-RSH-CAM by −0.039 eV (−0.5%).", "DD-RSH-CAM's share of exact exchange comes from the electronic permittivity in r²SCAN, and wasn't made self-consistent. Fitted to the screening in the random-phase approximation on r²SCAN's bands, its inverse range is 1.37 Å⁻¹.", "The search can still miss a lower structure. In 91 settled defects of a random sample, twelve further random starting structures at each charge that they held lowered the least energy at some Fermi level by over 0.1 eV in 11, in r²SCAN's first supercell. The median of those falls was 0.4 eV (17% of the gap), and the largest 1.9 eV. Counting unstable charges too, 27 of 424 states fell by over 0.1 eV. This record's values include no such further random structures.", "At a charge of +3, +2 and 0, the search's last stage replaced its earlier state, for a gain of under 0.5 eV. That earlier state could still be the lower in a larger supercell or a hybrid.", "To scale any error here, 0.1 eV is 1.8% of this crystal's gap in HSE06. The tests and other runs of ours that the methods' notes cite mostly used earlier builds of the programs."], "on r²SCAN": ["Aligned by the mean electrostatic potential, HSE06's valence-band top lies 0.88 eV below r²SCAN's, and its conduction-band bottom 0.37 eV above r²SCAN's, whose gap is 4.24 eV with the supercell's settings. Unless it is said below, a deep level stays put while those edges move, so its depth changes by that edge's shift.", "With r²SCAN, VASP also relaxed the states that are stable or nearly so in a larger supercell, of 162 atoms whose images lie 14.3 Å apart, and corrected them likewise. That changed their energies by +0.73 eV at +4, +0.02 eV at +3, +0.32 eV at +2, +0.17 eV at +1 and 0.00 eV at 0. The results include those changes, while the structures and the relaxation that follows a capture are the first cell's. Any other charge takes the change of the nearest one that was repeated. Counting from the valence-band top, the first cell alone gave (+4/+2) at 2.20 eV; (+2/0) at 3.70 eV. A still larger cell might move (+4/+2), (+2/0) and the formation energy by up to as much again, either way.", "The level (+4/+2) takes more than one electron at once (negative U), and there the charge +3 lies 0.61 eV higher. The level (+2/0) takes more than one electron at once, but there the charge +1 lies 0.06 eV higher, so near that a negative U isn't shown.", "At a charge of +2, it has 4 O at 1.60 to 1.68 Å, and one Ge atom has moved 2.5 Å away from it. At a charge of +4, it has 4 O at 1.63 Å, and one Ge atom has moved 3.2 Å away from it. At a charge of 0, it has 4 O at 1.61 to 1.65 Å, and one Ge atom has moved 2.8 Å away from it.", "From its element at 0 K, whatever else that would form, it costs 3.78 eV less.", "At a charge of 0 the defect can capture a hole from the valence-band top, which frees 3.48 eV. The atoms then move, by 7.4 amu^½ Å in mass-weighted distance, and give 1.08 eV to phonons, so the emission peaks at 2.40 eV. Of that relaxation, 0.33 eV is the correction for the cell's size, mostly for the ions' polarisation beyond it. The motion and its forces are only those within the cell. By the forces that set off that motion, the phonons' mean energy is 53 meV. That makes the band 0.57 eV wide at half its height in the cold, and 0.64 eV at 300 K. The two states' parabolas cross 1.3 eV up, which is the classical barrier to capture without light. Any error in HSE06's gap passes into these energies. This capture is at the level (+1/0), 3.48 eV above the valence-band top and 2.00 eV below the conduction-band bottom. That isn't among the levels above, since the state at a charge of +1 misses being stable by 0.06 eV where it comes nearest. In that state, with one unpaired electron and 62% of the atoms' spin on one Ge and one O, it has 4 O at 1.61 to 1.66 Å, and one Ge atom has moved 2.6 Å away from it. Stiff modes rule the phonons' mean energy, and far softer ones the atoms' motion, so that Huang–Rhys factor can't be trusted. The hole is taken from its band's edge, though by this method it first traps itself in this crystal, by 0.81 eV, which would lower the zero-phonon line by as much. In our tests of an earlier version of this method in GaN, emission peaks were 0.15 to 0.9 eV too low, or 4 to 26% of its gap.", "O₂ is taken as no richer than at 1000 K and 1 bar, and all else is at 0 K. With the Fermi level less than 2.10 eV above the valence-band top its energy is below zero, so it would form until it had pushed the Fermi level back.", "The size correction reaches 3.6 eV in the first supercell, so the energy at a charge of +4 and +3 is less sure. HSE06 often makes so wide a gap too narrow, by a few tenths of an eV or, in the widest, by over 2 eV, so levels may lie further from one edge or both than is given, and one just inside the true gap may be missed. The edges' error also passes into the formation energies of charged states, and of those with a shallow or localised carrier.", "The chemical potentials rest on energies at 0 K in r²SCAN, by our DFT code, of the elements, the host and any competing phases, each relaxed within its symmetry and searched for lower magnetic states in small cells. Those phases were picked from lists of known and predicted crystals by earlier calculations and learned potentials' estimates, so one may have been missed. Unmeasured cells that seem to be only the host with a little of the guest weren't counted.", "Between the charges +4 and +2 this Si's Bader charge changes by only 0.02 e, so the carriers that make that difference probably lie mostly on the host's atoms.", "Between the charges +2 and 0 this Si's Bader charge changes by only 0.01 e, so the carriers that make that difference probably lie mostly on the host's atoms."], "on HSE06": ["Our DFT code then relaxed the perfect cell and ten of the defect's structures in HSE06, on the same lattice. The perfect cell's atoms moved by up to 0.06 Å, which gained 0.86 eV, and the defect's structures were given the same moves beforehand. The valence-band top and the gap of 5.58 eV are HSE06's by our DFT code for the crystal's own cell, whose atoms were relaxed likewise, but on a k-mesh and with its symmetry kept. That widened the gap by 0.10 eV.", "At each structure's end our DFT code searched for a lower electronic state, with the net spin free. The atoms were held in that search, so it can miss a state that is lower only once they have moved. For the states that count it found none more than 0.03 eV lower.", "Last, this hybrid relaxed the defect straight from each supplied structure. At +4, +2, +1 and 0 that gave the state that counts, whose gain on relaxing is from there.", "With r²SCAN, VASP also relaxed the states that are stable or nearly so in a larger supercell, of 162 atoms whose images lie 14.3 Å apart, and corrected them likewise. That changed their energies by +0.73 eV at +4, +0.02 eV at +3, +0.32 eV at +2, +0.17 eV at +1 and 0.00 eV at 0. HSE06 wasn't run in that cell, and its energies at those charges are given the same changes. A still larger cell might move a level by up to as much again, either way. Any other charge takes the change of the nearest one that was repeated.", "As the Fermi level rises through the gap, the defect's charge goes from +4 to +2, then 0. (+4/+2) lies 2.01 eV above the valence-band top and 3.57 eV below the conduction-band bottom. It takes more than one electron at once (negative U), and there the charge +3 lies 0.85 eV higher. (+2/0) lies 3.64 eV above the valence-band top and 1.94 eV below the conduction-band bottom. It takes more than one electron at once (negative U), and there the charge +1 lies 0.23 eV higher. No negative state was found to be stable in the gap.", "Counting from the valence-band top, the study from r²SCAN's energies, in HSE06's gap of 5.49 eV on r²SCAN's structure, has (+4/+2) at 1.99 eV; (+2/0) at 3.55 eV.", "At a charge of +2, it has 4 O at 1.60 to 1.68 Å, and one Ge atom has moved 2.5 Å away from it. At a charge of +4, it has 4 O at 1.62 to 1.64 Å, and one Ge atom has moved 3.1 Å away from it. At a charge of 0, it has 4 O at 1.60 to 1.65 Å, and one Ge atom has moved 2.8 Å away from it.", "The defect's own relaxation in HSE06 gained 0.40 eV at +4, 0.13 eV at +3, 0.16 eV at +2, 0.13 eV at +1 and 0.11 eV at 0.", "The following capture's numbers are only for information, and aren't settled, since one of its two states isn't counted as stable. At a charge of 0 the defect can capture a hole from the valence-band top, which frees 3.41 eV. Of that relaxation, 0.32 eV is the correction for the cell's size, mostly for the ions' polarisation beyond it. The motion and its forces are only those within the cell. By the forces that set off that motion, the phonons' mean energy is 54 meV, and so the Huang–Rhys factor is 22. That makes the band 0.59 eV wide at half its height in the cold, and 0.67 eV at 300 K. The two states' parabolas cross 1.1 eV up, which is the classical barrier to capture without light. Any error in HSE06's gap passes into these energies. This capture is at the level (+1/0), 3.41 eV above the valence-band top and 2.17 eV below the conduction-band bottom. That isn't among the levels above, since the state at a charge of +1 misses being stable by 0.23 eV where it comes nearest. In that state, with one unpaired electron and 47% of the atoms' spin on one Ge, it has 4 O at 1.61 to 1.66 Å, and one Ge atom has moved 2.6 Å away from it.", "HSE06 often makes so wide a gap too narrow, by a few tenths of an eV or, in the widest, by over 2 eV, so levels may lie further from one edge or both than is given, and one just inside the true gap may be missed."], "on DD-RSH-CAM": ["Our DFT code then relaxed the perfect cell and ten of the defect's structures in DD-RSH-CAM, on the same lattice. The perfect cell's atoms moved by up to 0.12 Å, which gained 3.44 eV, and the defect's structures were given the same moves beforehand. The valence-band top and the gap of 8.38 eV are DD-RSH-CAM's by our DFT code for the crystal's own cell, whose atoms were relaxed likewise, but on a k-mesh and with its symmetry kept. That widened the gap by 0.43 eV. DD-RSH-CAM's share of exact exchange falls from 100% at short range to 34% at long range, which is the inverse of the crystal's electronic permittivity, and is half way between at 0.3 Å.", "At each structure's end our DFT code searched for a lower electronic state, with the net spin free. The atoms were held in that search, so it can miss a state that is lower only once they have moved. For the states that count it found none more than 0.03 eV lower.", "Last, this hybrid relaxed the defect straight from each supplied structure. At +4, +2, +1 and 0 that gave the state that counts, whose gain on relaxing is from there.", "With r²SCAN, VASP also relaxed the states that are stable or nearly so in a larger supercell, of 162 atoms whose images lie 14.3 Å apart, and corrected them likewise. That changed their energies by +0.73 eV at +4, +0.02 eV at +3, +0.32 eV at +2, +0.17 eV at +1 and 0.00 eV at 0. DD-RSH-CAM wasn't run in that cell, and its energies at those charges are given the same changes. A still larger cell might move a level by up to as much again, either way. Any other charge takes the change of the nearest one that was repeated.", "As the Fermi level rises through the gap, the defect's charge goes from +4 to +2, then 0. (+4/+2) lies 3.74 eV above the valence-band top and 4.63 eV below the conduction-band bottom. It takes more than one electron at once (negative U), and there the charge +3 lies 1.15 eV higher. (+2/0) lies 5.43 eV above the valence-band top and 2.95 eV below the conduction-band bottom. It takes more than one electron at once (negative U), and there the charge +1 lies 0.32 eV higher. No negative state was found to be stable in the gap.", "Counting from the valence-band top, the study from r²SCAN's energies, in HSE06's gap of 5.5 eV, has (+4/+2) at 1.99 eV; (+2/0) at 3.55 eV. That puts (+4/+2) 3.49 eV and (+2/0) 1.94 eV below HSE06's conduction-band bottom.", "At a charge of +2, it has 4 O at 1.58 to 1.66 Å, and one Ge atom has moved 2.5 Å away from it. At a charge of +4, it has 4 O at 1.59 to 1.63 Å, and one Ge atom has moved 3.1 Å away from it. At a charge of 0, it has 4 O at 1.59 to 1.62 Å, and one Ge atom has moved 2.8 Å away from it.", "The defect's own relaxation in DD-RSH-CAM gained 1.53 eV at +4, 0.53 eV at +3, 0.53 eV at +2, 0.39 eV at +1 and 0.36 eV at 0.", "The following capture's numbers are only for information, and aren't settled, since one of its two states isn't counted as stable. At a charge of 0 the defect can capture a hole from the valence-band top, which frees 5.11 eV. Of that relaxation, 0.31 eV is the correction for the cell's size, mostly for the ions' polarisation beyond it. The motion and its forces are only those within the cell. By the forces that set off that motion, the phonons' mean energy is 55 meV, and so the Huang–Rhys factor is 24. That makes the band 0.64 eV wide at half its height in the cold, and 0.72 eV at 300 K. The two states' parabolas cross 2.7 eV up, which is the classical barrier to capture without light. Any error in DD-RSH-CAM's gap passes into these energies. This capture is at the level (+1/0), 5.11 eV above the valence-band top and 3.27 eV below the conduction-band bottom. That isn't among the levels above, since the state at a charge of +1 misses being stable by 0.32 eV where it comes nearest. In that state, with one unpaired electron and 51% of the atoms' spin on one Ge, it has 4 O at 1.59 to 1.64 Å, and one Ge atom has moved 2.6 Å away from it.", "In our tests on oxides of Zn, Cd or main-group metals, DD-RSH-CAM's gap was usually wider than the measured one, in nine of them by 0.7 eV on average. So this gap may be too wide, and levels may lie nearer one edge or both than is given."]}, "run_times": ["HSE06 single point, with a search for lower states, in our DFT code (72 atoms): 205 s on 8 vCPUs (AMD EPYC).", "HSE06 relaxation, with a search for lower states, in our DFT code, 7 runs (72 to 73 atoms): 194 to 1,541 s each on 8 vCPUs (AMD EPYC, Intel Xeon).", "HSE06 band edges of the host in our DFT code (9 atoms): 13 s on 16 vCPUs (AMD EPYC).", "HSE06 relaxation of the host's own cell in our DFT code (9 atoms): 27 s on 8 vCPUs (AMD EPYC).", "HSE06 band edges of the host in our DFT code (9 atoms): 71 s on 8 vCPUs (Intel Xeon).", "DD-RSH-CAM single point, with a search for lower states, in our DFT code (72 atoms): 363 s on 8 vCPUs (AMD EPYC).", "DD-RSH-CAM relaxation, with a search for lower states, in our DFT code, 7 runs (72 to 73 atoms): 320 to 3,926 s each on 8 vCPUs (AMD EPYC, Intel Xeon).", "DD-RSH-CAM band edges of the host in our DFT code (9 atoms): 24 s on 16 vCPUs (AMD EPYC).", "DD-RSH-CAM relaxation of the host's own cell in our DFT code (9 atoms): 123 s on 8 vCPUs (Intel Xeon).", "DD-RSH-CAM band edges of the host in our DFT code (9 atoms): 52 s on 8 vCPUs (Intel Xeon).", "HSE06 relaxation, with a search for lower states, in our DFT code, 6 runs (72 to 73 atoms): 15 to 30 s each on one H100.", "HSE06 single point, with a search for lower states, in our DFT code (73 atoms): 15 s on one H100.", "DD-RSH-CAM relaxation, with a search for lower states, in our DFT code, 6 runs (72 to 73 atoms): 24 to 38 s each on one H100.", "DD-RSH-CAM single point, with a search for lower states, in our DFT code (73 atoms): 22 s on one H100.", "HSE06 single point of a reference in our DFT code (2 atoms): 11 s on 8 vCPUs (AMD EPYC).", "r²SCAN single point, with a search for lower states, in our DFT code, 4 runs (72 to 73 atoms): 39 to 106 s each on 8 vCPUs (AMD EPYC, AMD EPYC 9755).", "r²SCAN single point of a reference in our DFT code (2 atoms): 3 s on 8 vCPUs (AMD EPYC).", "G₀W₀ of the host in our DFT code (9 atoms): 6 s on 16 vCPUs (AMD EPYC).", "G₀W₀ of a doped supercell in our DFT code, 2 runs (73 atoms): 108 to 395 s each on 16 vCPUs (AMD EPYC 9755)."]}